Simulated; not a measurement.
{"formula": "Au3InGa7", "space_group": "R-3c", "property": "electric field gradients and quadrupole couplings", "method": {"name": "r²SCAN", "program": "dft", "known_error": "These runs use's own PAW data, which differ from the ground state's."}, "notes": ["The gradients are for atoms at rest. Vzz is the tensor's principal value of largest size. A coupling is the size of eQVzz/h, for the isotope's tabulated quadrupole moment Q (Stone, IAEA, INDC(NDS)-0833, 2021). A site's number counts its element's sites in the structure's order.", "Spin–orbit coupling is left out, which can move the gradients at and beside Au and In. In our tests it moved some heavy elements' by next to nothing, and Bi's in Bi₂Se₃ by over half."], "caution": "Some of these results are doubtful; see the notes after them.", "structure": {"cell": {"a": 8.26, "c": 21.029}, "sites": [["Au", "18e", 0.3151, 0, 0.25], ["In", "6b", 0, 0, 0], ["Ga", "6a", 0, 0, 0.25], ["Ga", "36f", 0.01, 0.2031, 0.1333]], "relaxed_in": "r²SCAN", "starting_structure": "a calculated one from the Alexandria database"}, "values": {"sites": {"Au": {"Vzz_1e21_V_per_m2": 14.1, "asymmetry": 0.69, "Vzz_axis": "at 90° to its shortest bond (to Ga)", "isotope": "197Au", "quadrupole_coupling_size_MHz": 186, "highest_NQR_line_MHz": 99.9}, "In": {"Vzz_1e21_V_per_m2": -1.36, "asymmetry": 0.0, "isotope": "115In", "quadrupole_coupling_size_MHz": 25.4, "highest_NQR_line_MHz": 4.23}, "Ga1": {"Vzz_1e21_V_per_m2": 3.45, "asymmetry": 0.0, "isotope": "69Ga", "quadrupole_coupling_size_MHz": 14.3, "highest_NQR_line_MHz": 7.14}, "Ga2": {"Vzz_1e21_V_per_m2": 3.1, "asymmetry": 0.32, "isotope": "69Ga", "quadrupole_coupling_size_MHz": 12.8, "highest_NQR_line_MHz": 6.52}}}, "ground_state": {"method": "r²SCAN", "program": "dft", "energy_above_hull_meV_per_atom": 83, "magnetic_order": "none"}, "notes_on_the_results": {"notes": ["By Löwdin's projections in the DFT code, Au's d orbitals hold 9.52 electrons, and dxy + dx²−y² − (dxz + dyz)/2 − dz² is −0.08, with z along the axis of Vzz. These counts move charge from anions to cations, so they compare only between sites with like neighbours, and to about 0.03 electron. A positive imbalance makes Vzz more positive, but uneven p orbitals, which aren't counted, often outweigh it.", "The gradient at Au is less sure than the known error says. Those of linear gold(I) were 11 to 38% too small, and those of square-planar gold(III) up to 1.9 mm/s off, most of all where the measured one is near zero.", "At In, Ga1 and Ga2, a coarser mesh of k-points may change the gradient by up to a quarter, or by 0.04 × 10²¹ V/m² where it is small."]}, "run_times": {"this_property": ["r²SCAN single point with electric field gradients (22 atoms, 448 k-points): 2.2 min on 4 vCPUs (Intel Xeon).", "r²SCAN single point with electric field gradients on a coarser k-mesh as a check (22 atoms, 6×6×6 k-mesh): 35 s on 4 vCPUs (Intel Xeon).", "r²SCAN single point (22 atoms, 6×6×6 k-mesh): 36 s on 16 vCPUs (Intel Xeon).", "Together these used 21 vCPU-minutes."]}}